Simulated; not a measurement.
{"property": "how strain changes a hop's barrier", "host": "zinc-blende AlAs", "formula": "AlAs", "defect": "an interstitial Li", "symbol": "Li_i", "method": "Plane-wave PAW DFT, in a supercell of 256 sites with one k-point away from Γ, Gaussian smearing of 0.01 eV and no symmetry, at 0 K and without vibrations, dispersion or spin–orbit coupling. The starts are the lowest form and the highest saddle of the lowest path for long-range travel that a search with elastic bands had found in r²SCAN, without strain and with an older build. r²SCAN relaxed the atoms to 0.005 eV/Å without strain, and to 0.01 at each strain of the series. The saddle, to twice those forces, came from a minimum-mode search that tested its curvature and order once but not its ends, and was mostly followed by relaxations across that mode and our own Newton steps along it. HSE06 and PBEsol each moved the atoms again, without strain. Each method has its own lattice and elastic constants, and its cutoff's middle is 450 eV in r²SCAN, 390 eV in HSE06 and 390 eV in PBEsol. Each relaxed cell was searched for lower electronic states. A strained one starts from the unstrained structure and magnetic order, so another form may come lower under strain. Dipoles come from the stress less the perfect supercell's, averaged over the defect's own symmetry. Charged formation energies have Kumagai and Oba's correction, with r²SCAN's static permittivity and its slope in the strain. Their dipoles take the band edge's own slope, in place of the program's estimated offset. A barrier is a plain difference of energies.", "known_error": "This kind missed its check against measurements. The main methods missed five measured migration volumes, all small, by 93% of their mean size on average. Only one was in a host with a gap, germanium, where r²SCAN has the right sign but over twice the size. No saddle's anisotropy was checked. A migration volume can depend on the supercell's size, mostly in oxides and Ge. In r²SCAN a larger supercell changed 13 of 77 migration volumes by over 10% and 0.5 Å³, with a median of 19% among those. Ten of them were among the 32 in oxides, and two among the five in Ge.", "definitions": "Strain and stress are positive in tension. The conventional cell's a lies along x and its b in the plane of x and y, and tensors are listed as xx, yy, zz, yz, xz and xy. The elastic dipole is minus the formation energy's slope in the strain, with the atoms' chemical potentials fixed. The relaxation volume is that energy's slope in the pressure, where 1 Å³ is 6.24 meV/GPa. It's the crystal's change of volume at a fixed number of sites. An atom's listed neighbours are only its nearest, and may leave out bonds that are over about a tenth longer. A charged defect's values depend on where its electrons go, and have the Fermi level tied to the valence band's top unless they name the conduction band. Where a strain splits either edge, dipoles and slopes take its mean. The barrier is the saddle's energy over the lowest form's, which needn't lie beside it, and leaves out the defect's formation. The migration dipole is the saddle's less the mean over the lowest form's orientations, and a positive migration volume means that pressure raises the barrier. Under biaxial strain the crystal is a film on the named plane with a free face, and under uniaxial stress a bar along the named direction with free sides, both by linear elasticity. Slopes are for the printed orientation under each equivalent plane or direction. The series takes at each sign the one that lowers the energy most, as if the defect could turn, and does so for the form and the saddle separately, so it gives the easiest copy of this hop, which needn't be enough for long-range travel. The barrier's slopes hold only while a strain splits the lowest form's orientations by less than kT.", "notes": ["This charge needn't be the stable one at a given Fermi level."], "host_crystal": {"space_group": "F-43m", "a_b_c_Å": {"r²SCAN": [5.679, 5.679, 5.679], "HSE06": [5.683, 5.683, 5.683], "PBEsol": [5.674, 5.674, 5.674]}, "volume_per_atom_Å3": {"r²SCAN": 22.89, "HSE06": 22.94, "PBEsol": 22.84}, "bulk_modulus_GPa": {"r²SCAN": 76, "HSE06": 76, "PBEsol": 72}, "elastic_constants_in_r²SCAN_GPa": {"C11": 116, "C12": 55, "C44": 58}, "band_gap_eV": {"r²SCAN": 1.81, "HSE06": 2.09, "PBEsol": 1.34}, "gap_under_pressure_meV_per_GPa": {"r²SCAN": -19.6, "HSE06": -21.4, "PBEsol": -23.3}}, "lowest_form": {"charge": 1, "net_spin_μB": 0, "structure_in_r²SCAN": {"point_group_within_0.04_Å": "-43m", "in_words": "One Li lies between the sites, with 4 As at 2.48 Å and 6 Al at 2.91 Å.", "nearest_atoms_Å": ["Li 0.00 0.00 0.00", "As 1.43 -1.43 -1.43", "As 1.43 1.43 1.43", "As -1.43 1.43 -1.43", "As -1.43 -1.43 1.43", "Al 0.00 0.00 2.91", "Al -2.91 0.00 0.00", "Al 2.91 0.00 0.00", "Al 0.00 -2.91 0.00", "Al 0.00 2.91 0.00", "Al 0.00 0.00 -2.91"]}, "Bader_charges_and_volumes_in_r²SCAN": "Li +0.86 e and 3.2 Å³; the perfect host's Al +2.11 e and 7.2 Å³; the perfect host's As -2.11 e and 38.6 Å³", "elastic_dipole_eV": {"r²SCAN": [3.3, 3.3, 3.3, 0.0, 0.0, 0.0], "HSE06": [3.1, 3.1, 3.1, 0.0, 0.0, 0.0], "PBEsol": [3.1, 3.1, 3.1, 0.0, 0.0, 0.0]}, "relaxation_volume_Å3": {"r²SCAN": 6.9, "HSE06": 6.6, "PBEsol": 7.0}, "relaxation_volume_with_the_Fermi_level_at_the_conduction_band_Å3": {"r²SCAN": 3.8, "HSE06": 3.2, "PBEsol": 3.2}}, "saddle": {"charge": 1, "net_spin_μB": 0, "structure_in_r²SCAN": {"point_group_within_0.04_Å": "3m", "in_words": "One Li lies between the sites, with 3 As at 2.40 Å and 3 Al at 2.52 Å.", "nearest_atoms_Å": ["Li 0.00 0.00 0.00", "As 0.67 0.67 2.21", "As 0.67 -2.21 -0.67", "As -2.21 0.67 -0.67", "Al -0.84 -0.84 -2.23", "Al 2.23 -0.84 0.84", "Al -0.84 2.23 0.84"]}, "Bader_charges_and_volumes_in_r²SCAN": "Li +0.85 e and 3.3 Å³", "elastic_dipole_eV": {"r²SCAN": [4.3, 4.3, 4.3, 0.9, 0.9, -0.9], "HSE06": [4.2, 4.2, 4.2, 0.9, 0.9, -0.9], "PBEsol": [4.1, 4.1, 4.1, 0.8, 0.8, -0.8]}, "relaxation_volume_Å3": {"r²SCAN": 9.2, "HSE06": 8.8, "PBEsol": 9.1}, "relaxation_volume_with_the_Fermi_level_at_the_conduction_band_Å3": {"r²SCAN": 6.1, "HSE06": 5.4, "PBEsol": 5.4}}, "hop": {"largest_moves_between_its_ends": "Li by (-1.4, -1.4, 1.4) Å", "barrier_eV": {"r²SCAN": 0.69, "HSE06": 0.66, "PBEsol": 0.63}, "migration_dipole_eV": {"r²SCAN": [1.1, 1.1, 1.1, 0.9, 0.9, -0.9], "HSE06": [1.0, 1.0, 1.0, 0.9, 0.9, -0.9], "PBEsol": [1.0, 1.0, 1.0, 0.8, 0.8, -0.8]}, "migration_volume_Å3": {"r²SCAN": 2.3, "HSE06": 2.2, "PBEsol": 2.2}, "slopes_of_the_barrier": {"meV_per_%_of_biaxial_strain": {"(0 0 1), (0 1 0), (1 0 0)": {"r²SCAN": -11, "HSE06": -11, "PBEsol": -10}}, "meV_per_%_of_strain_under_uniaxial_stress": {"[1 1 0], [1 0 -1], [0 1 -1]": {"r²SCAN": 3, "HSE06": 3, "PBEsol": 4}, "[1 -1 0], [0 1 1], [1 0 1]": {"r²SCAN": -14, "HSE06": -14, "PBEsol": -13}}}, "classical_rates_with_an_assumed_prefactor_of_1e13_per_s": {"at_400_°C": {"log10_of_hops_per_s": {"r²SCAN": 7.8, "HSE06": 8.0, "PBEsol": 8.2}, "factor_at_1_GPa_of_pressure": {"r²SCAN": 0.78, "HSE06": 0.79, "PBEsol": 0.79}, "range_of_the_methods_in_decades": 0.4}}}, "agreement_of_the_methods": "Each of the defect's volumes and slopes has 3 methods. Of the 7 that aren't close to zero, they agree on every sign, and their range is a median 8% of the largest size.", "series_in_r²SCAN": {"hydrostatic_pressure": {"volume_change_%": [-1.5, 0.0, 1.5], "pressure_GPa": [1.17, 0.0, -1.1], "lowest_form": {"mean_distance_from_Li_to_its_4_nearest_As_Å": [2.47, 2.482, 2.494]}, "saddle": {"mean_distance_from_Li_to_its_3_nearest_As_Å": [2.393, 2.404, 2.416]}, "barrier_eV": [0.708, 0.692, 0.676]}, "biaxial_strain_on_(0 0 1)_unless_another_is_named": {"strain_%": [-2.0, -1.0, 0.0, 1.0, 2.0], "stress_GPa": [-2.55, -1.23, 0.0, 1.15, 2.24], "volume_change_per_unit_strain": 1.05, "lowest_form": {"mean_distance_from_Li_to_its_4_nearest_As_Å": [2.466, 2.474, 2.482, 2.49, 2.498]}, "saddle": {"mean_distance_from_Li_to_its_3_nearest_As_Å": [2.385, 2.396, 2.404, 2.413, 2.421]}, "barrier_eV": [0.71, 0.702, 0.692, 0.68, 0.665]}, "uniaxial_stress_along_[1 1 0]_unless_another_is_named": {"strain_%": [-1.0, 0.0, 1.0], "stress_GPa": [-1.2, 0.0, 1.15], "volume_change_per_unit_strain": 0.52, "lowest_form": {"mean_distance_from_Li_to_its_4_nearest_As_Å": [2.478, 2.482, 2.486]}, "saddle": {"direction": ["[1 1 0]", null, "[1 -1 0]"], "mean_distance_from_Li_to_its_3_nearest_As_Å": [2.403, 2.404, 2.411]}, "barrier_eV": [0.688, 0.692, 0.678]}}, "run_times": ["r²SCAN relaxation and search for lower states of the perfect supercell, in the DFT code (256 atoms): 180 s on 32 vCPUs (AMD EPYC).", "r²SCAN relaxation and search for lower states, in the DFT code (257 atoms): 238 s on 32 vCPUs (AMD EPYC).", "r²SCAN relaxations and searches for lower states under strain of the perfect supercell, in the DFT code, 4 runs (256 atoms): 453 to 918 s each on 32 vCPUs (AMD EPYC).", "r²SCAN relaxations and searches for lower states under strain, in the DFT code (257 atoms): 1,220 s on 32 vCPUs (AMD EPYC).", "r²SCAN saddle search and search for lower states, in the DFT code (257 atoms): 618 s on 32 vCPUs (AMD EPYC).", "r²SCAN saddle searches and searches for lower states under strain, in the DFT code (257 atoms): 4,583 s on 32 vCPUs (Intel Xeon).", "HSE06 relaxation and search for lower states of the perfect supercell, in the DFT code (256 atoms): 62 s on one H200.", "HSE06 relaxation and search for lower states, in the DFT code (257 atoms): 1,545 s on 32 vCPUs (AMD EPYC).", "HSE06 saddle search and search for lower states, in the DFT code (257 atoms): 3,904 s on 32 vCPUs (AMD EPYC 9755).", "PBEsol relaxation and search for lower states of the perfect supercell, in the DFT code (256 atoms): 256 s on 16 vCPUs (AMD EPYC).", "PBEsol relaxation and search for lower states, in the DFT code (257 atoms): 269 s on 16 vCPUs (Intel Xeon).", "PBEsol saddle search and search for lower states, in the DFT code (257 atoms): 437 s on 16 vCPUs (Intel Xeon 6975P-C)."]}